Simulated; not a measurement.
{"formula": "Ca2NiZn3Ge4", "space_group": "P-4m2", "property": "electric field gradients and quadrupole couplings", "method": {"name": "r²SCAN", "program": "our DFT code", "known_error": "In our tests on 74 crystals, 83 quadrupole couplings of various elements lay typically 10% from the measured ones, and within 25% four times in five, though small ones can be far off."}, "notes": ["The gradients are for atoms at rest. Vzz is the tensor's principal value of largest size. A coupling is the size of eQVzz/h, for the isotope's tabulated quadrupole moment Q (Stone, IAEA, INDC(NDS)-0833, 2021). A site's number counts its element's sites in the structure's order.", "The gradient at Ni is less sure than the known error says. In our repeats of gradients over 0.3 × 10²¹ V/m² that passed our other checks, our DFT code's and VASP's sizes differed by over a quarter at 17 of 48 sites of Ni and 12 of 44 of Ir, against 4% of all others."], "caution": "Some of these results are doubtful; see the notes after them.", "values": {"sites": {"Ca": {"Vzz_1e21_V_per_m2": 0.77, "asymmetry": 0.78, "isotope": "43Ca", "quadrupole_coupling_size_MHz": 0.761, "highest_NQR_line_MHz": 0.152}, "Ni": {"Vzz_1e21_V_per_m2": 0.86, "asymmetry": 0.0, "isotope": "61Ni", "quadrupole_coupling_size_MHz": 3.36, "highest_NQR_line_MHz": 1.68}, "Zn1": {"Vzz_1e21_V_per_m2": -0.7, "asymmetry": 0.0, "Vzz_axis": "along c", "isotope": "67Zn", "quadrupole_coupling_size_MHz": 2.07, "highest_NQR_line_MHz": 0.62}, "Zn2": {"Vzz_1e21_V_per_m2": -3.48, "asymmetry": 0.0, "Vzz_axis": "along c (towards a neighbouring Ge)", "isotope": "67Zn", "quadrupole_coupling_size_MHz": 10.3, "highest_NQR_line_MHz": 3.08}, "Ge1": {"Vzz_1e21_V_per_m2": -10.3, "asymmetry": 0.0, "isotope": "73Ge", "quadrupole_coupling_size_MHz": 49.0, "highest_NQR_line_MHz": 8.17}, "Ge2": {"Vzz_1e21_V_per_m2": -10.1, "asymmetry": 0.0, "isotope": "73Ge", "quadrupole_coupling_size_MHz": 47.9, "highest_NQR_line_MHz": 7.99}, "Ge3": {"Vzz_1e21_V_per_m2": -1.86, "asymmetry": 0.21, "isotope": "73Ge", "quadrupole_coupling_size_MHz": 8.8, "highest_NQR_line_MHz": 1.46}}}, "structure": {"cell": {"a": 4.169, "c": 10.538}, "sites": [["Ca", "2g", 0, 0.5, 0.2375], ["Ni", "1a", 0, 0, 0], ["Zn", "1b", 0.5, 0.5, 0], ["Zn", "2g", 0, 0.5, 0.6427], ["Ge", "1c", 0.5, 0.5, 0.5], ["Ge", "1d", 0, 0, 0.5], ["Ge", "2g", 0, 0.5, 0.8742]], "relaxed_in": "r²SCAN", "starting_structure": "a calculated one from the Alexandria database"}, "ground_state": {"method": "r²SCAN", "program": "our DFT code", "energy_above_hull_meV_per_atom": 63, "magnetic_order": "none"}, "notes_on_the_results": {"notes": ["At Zn1, a coarser mesh of k-points changes the gradient by 6%.", "At Ca, Ni, Ge1, Ge2 and Ge3, a coarser mesh of k-points may change the gradient by up to a quarter, or by 0.04 × 10²¹ V/m² where it is small."]}, "run_times": {"this_property": ["Our DFT code, r²SCAN single point with electric field gradients (10 atoms, 2,250 k-points): 25 s on 16 vCPUs (AMD EPYC).", "Our DFT code, r²SCAN single point with electric field gradients (10 atoms, 968 k-points): 53 s on 4 vCPUs (AMD EPYC).", "Together these used 10 vCPU-minutes."]}}